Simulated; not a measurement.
{"formula": "CdS", "space_group": "P6_3mc", "property": "point defect", "of": {"defect": "Ag on Cd's site", "site": ["Cd", "2b", "1/3", "2/3", 0.2502]}, "method": {"name": "HSE06 supercell at one k-point, with the atoms held where r²SCAN+rVV10 left them after a search in PBEsol, and corrected for its size", "program": "VASP 6.6.1, with our DFT code for the band gap and the permittivities, and pydefect 0.10.1 for the correction", "known_error": "Only two deep acceptors' levels were checked, which were 0.06 and 0.13 eV deeper than measured; it binds localised holes less deeply than our study in r²SCAN, by up to 2 eV in the widest gaps."}, "notes": ["Charges from +3 to −3 were calculated, in a supercell of 56 atoms whose images lie 11.0 Å apart. There, at one mean-value k-point, away from Γ, VASP relaxed 24 defect structures with PBEsol, and then, with r²SCAN+rVV10, the best at each charge that the defect held. A relaxation stops, often at its first step in the second functional, once it is predicted to gain under 4 meV more in the first or 8 meV in the second, and that gain is counted. One that runs out of steps may have up to 50 meV left. The size correction (after Kumagai and Oba) uses a static permittivity of 8.7 to 9.0 by axis. Of two sites it is on the one that is lowest at a charge of −1, by 0.01 eV in PBEsol. Its other charges were started only there, and on another site its levels may differ.", "Where Ag has a partly filled d or f shell, its levels are less sure, since its structures and spins come from semilocal functionals, and a hybrid too can misplace such a shell.", "Only the nearest neighbours are listed, so longer bonds may be left out.", "The remaining notes are on the crystal's structure and ground state.", "A crystal with this formula and space group has been made, but this one began from another, predicted structure, and needn't have the same arrangement of atoms.", "The gap in r²SCAN+rVV10 is typically 20 to 30% too narrow, by our tests."], "values": {"host_band_gap_eV": 2.18, "stable_charges": [0, -1], "further_charges_may_be_stable": true, "transition_levels": [{"charges": "0/-1", "above_valence_band_eV": 0.65, "below_conduction_band_eV": 1.54}]}, "structure": {"cell": {"a": 4.141, "c": 13.489}, "sites": [["Cd", "2a", 0, 0, 0], ["Cd", "2b", "1/3", "2/3", 0.2502], ["S", "2a", 0, 0, 0.188], ["S", "2b", "1/3", "2/3", 0.4382]], "relaxed_in": "r²SCAN+rVV10", "starting_structure": "a calculated one from the Alexandria database"}, "ground_state": {"method": "r²SCAN+rVV10", "program": "our DFT code", "energy_above_hull_meV_per_atom": 0, "magnetic_order": "none"}, "notes_on_the_results": {"notes": ["VASP then ran HSE06 on three of the defect's structures and on the perfect cell, with the atoms held. Those are the states that were stable in r²SCAN or might become so, with any other spin that lay lowest in PBEsol but that neither of the two could hold, and the hybrid hasn't tested any other charge. The valence-band top is the perfect cell's highest level, moved by r²SCAN's step from its k-point to the true top, and the gap of 2.2 eV is HSE06's by our DFT code.", "As the Fermi level rises through the gap, the defect's charge goes from 0 to −1. (0/−1) lies 0.65 eV above the valence-band top and 1.54 eV below the conduction-band bottom. No positive state was found to be stable in the gap (but no starting structure put a second hole into the first one's distortion).", "Counting from the valence-band top, the study from r²SCAN+rVV10's energies, in the same gap, has (0/−1) at 0.97 eV. That study's energy at a charge of 0 isn't plain r²SCAN's, whose self-interaction tends to spread a carrier. The trapped hole's energy is taken from its orbital, as calculated in the same structure without that carrier.", "At a charge of −1, it has 4 S at 2.51 Å, where Cd had 4 S at 2.53 Å. At a charge of 0, with one unpaired electron and 68% of the atoms' spin on one Ag and two S, it has 4 S at 2.47 to 2.55 Å, where Cd had 4 S at 2.53 Å.", "With self-interaction taken out, the study in r²SCAN traps a hole 0.97 eV from the valence-band top, at a charge of 0. Methods can differ by half an eV or more on such a carrier, even on one structure."]}, "run_times": {"this_property": ["Our DFT code, r²SCAN single point, 2 runs (8 atoms): 5 s (72 k-points) and 13 s (243 k-points) on 4 vCPUs (AMD EPYC).", "Our DFT code, r²SCAN single point with band energies, 3 runs (8 atoms): from 8 s (72 k-points, bands at 46 k-points) to 10 s (147 k-points, bands at 4 k-points) on 4 vCPUs (AMD EPYC), summing to 27 s.", "Our DFT code, HSE06 single point (8 atoms, 72 k-points): 27 s on 16 vCPUs (AMD EPYC).", "Our DFT code, r²SCAN DFPT Γ-point phonons, permittivity and Born charges with their ground state (8 atoms, 98 k-points, 300-point k-mesh for the density and further k-points of its own for the field's response): 65 s on 16 vCPUs (AMD EPYC).", "pydefect, finite-size charge corrections, 33 runs: 2 to 4 s each on 4 vCPUs, summing to 87 s.", "Its runs, timed or not, include those on the perfect crystal, and the semilocal search for the defect's structures."]}}